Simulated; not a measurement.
{"formula": "BiCu3O2(SeO3)2Cl", "space_group": "Pmmn", "property": "relaxed structure and ground state", "method": {"name": "r²SCAN+D4", "program": "dft", "in_general": "The crystal is relaxed with density functional theory in a plane-wave PAW code, using r²SCAN+D4, with spin. That is r²SCAN, a meta-GGA functional, with the D4 correction for dispersion forces. DFT starts from a learned potential's guess (PET-MAD or PET-OMat) where that lies near the starting structure, and from the starting structure too where the guess goes far. A few collinear magnetic orders are tried wherever a moment survives, and the relaxation keeps the starting symmetry unless such an order lowers it. All this is at 0 K, for perfectly ordered crystals, without zero-point energy, spin–orbit coupling or a Hubbard U. D4 adds an attraction between pairs of atoms, whose strength goes by their elements, their numbers of neighbours and their estimated charges, and a term for triples. For many elements the pairs' strength can change abruptly with the number of neighbours, which put steps of up to 40 meV per atom in the energies of their measured crystals as we scaled the cells. Such steps turned up with Be, Na, Mg, K, Ca, Cr, Mn, Fe, Co, Ni, Rb, Sr, Tc, Ru, Pd, In, Sn, Cs, Ba, Eu, Re, Os, Tl and Pb, though seldom with some of them. Smaller ones, of up to about 7 meV per atom, also turned up with some of the other elements, most often Mo and W.", "caveats": ["r²SCAN binds monovalent Cu in oxides too weakly against divalent Cu and the metal, by about 0.1 eV for each Cu atom in our test against measurement. So it makes Cu₂O unstable against CuO and Cu, though the real one is stable.", "Spin–orbit coupling, which is left out, may narrow or close this gap. In our tests on 266 insulators with bismuth, pooled over methods from PBE and r²SCAN to hybrids and G₀W₀, it took 0.45 eV off the gap in the median, and up to 1.7."]}, "notes": ["r²SCAN binds monovalent Cu in oxides too weakly against divalent Cu and the metal, by about 0.1 eV for each Cu atom in our test against measurement. So it makes Cu₂O unstable against CuO and Cu, though the real one is stable."], "structure": {"origin_choice": 2, "cell": {"a": 6.303, "b": 9.631, "c": 7.211}, "sites": [["Bi", "2a", 0.25, 0.25, 0.2468], ["Cu", "2a", 0.25, 0.25, 0.793], ["Cu", "4c", 0, 0, 0], ["Se", "4e", 0.25, 0.5564, 0.6067], ["Cl", "2b", 0.25, 0.75, 0.1448], ["O", "4e", 0.25, 0.1135, 0.9903], ["O", "4e", 0.25, 0.1181, 0.5874], ["O", "8g", 0.0394, 0.5825, 0.7529]], "relaxed_in": "r²SCAN+D4", "starting_structure": "a measured one from the Crystallography Open Database", "before_relaxation": {"space_group": "Pmmn", "origin_choice": 2, "cell": {"a": 6.354, "b": 9.63, "c": 7.22}, "sites": [["Bi", "2a", 0.25, 0.25, 0.2416], ["Cu", "2a", 0.25, 0.25, 0.7922], ["Cu", "4c", 0, 0, 0], ["Se", "4e", 0.25, 0.557, 0.6096], ["Cl", "2b", 0.25, 0.75, 0.1488], ["O", "4e", 0.25, 0.1113, 0.9941], ["O", "4e", 0.25, 0.1173, 0.5872], ["O", "8g", 0.0409, 0.5836, 0.7552]]}}, "values": {"volume_Å3_per_atom": 14.59, "density_g_per_cm3": 5.47, "formation_energy_eV_per_atom": -0.96, "band_gap_eV": 1.06, "least_direct_gap_eV": 1.24, "magnetic_order": "ferromagnetic", "net_spin_moment_μB_per_formula_unit": 3.0, "largest_atomic_spin_moment_μB": 0.68}, "measured": ["Measured at an unlisted temperature: a = 6.354 Å, b = 9.630 Å and c = 7.220 Å (Pring et al., American Mineralogist 75, 1421, 1990; COD 9001309). The relaxed volume is 0.9% smaller. In the measured cell, the relaxed fractional coordinates put every atom within 0.04 Å of its measured place."], "notes_on_the_results": {"notes": ["Relaxed BiCu₃O₂(SeO₃)₂Cl: space group Pmmn, 30 atoms in the primitive cell, 14.59 Å³ per atom, 5.47 g/cm³", "Neighbours: Bi has 8 O (2 at 2.27, 4 at 2.44 and 2 at 2.77 Å). Cu1 and Cu2 have 4 O at 1.92 to 1.97 Å and 2 Cl at 3.06 to 3.18 Å. Se has 3 O (1 at 1.69 and 2 at 1.71 Å) [SeO₃ trigonal pyramid]. Cl has 6 Cu (4 at 3.06 and 2 at 3.18 Å). O1 has 3 Cu (2 at 1.92 and 1 at 1.94 Å) and 1 Bi at 2.27 Å. O2 has 1 Se at 1.69 Å, 1 Cu at 1.95 Å (Se–O–Cu 126°) and 1 Bi at 2.77 Å. O3 has 1 Se at 1.71 Å, 1 Cu at 1.97 Å (Se–O–Cu 127°) and 1 Bi at 2.44 Å. The shortest Cu–Cu distance is 3.15 Å, Cu–Se 3.24 Å and Bi–Cu 3.27 Å.", "The strongest bonds, judged by their lengths, form layers, and the shortest contact between those is Bi–O at 2.77 Å.", "Formation energy: −0.960 eV per atom, from rhombohedral Bi (space group R-3m), fcc Cu (space group Fm-3m), trigonal Se (space group P3_121), Cl₂ molecules and O₂ molecules.", "Magnetism: undecided, since the lowest states are too close to rank with confidence. One has opposed spins and no net moment, and the results here are for another, which is ferromagnetic, with a net moment of 3.00 μB per formula unit (μ₀M = 0.160 T). The moments within atomic spheres, whose radii are about 0.4 of each atom's shortest bond and so grow with it, are Cu1 0.67, Cu2 0.68, O1 0.24, O2 0.05, O3 0.06 μB.", "No state is clearly lower than this one, of those found from 19 collinear starts. On the structure relaxed from parallel spins, rougher runs with fewer k-points give the states these energies in meV per Cu, by the share of pairs that are opposed: none of Cu2–Cu2 at 3.15 Å, none of Cu1–Cu2 at 3.24 Å, all at 6.40 Å and none of Cu1–Cu1 at 6.48 Å, −0.1; parallel, 0; none of Cu2–Cu2 at 3.15 Å, half of Cu1–Cu2 at 3.24 Å, half at 6.40 Å and none of Cu1–Cu1 at 6.48 Å, +3.0; all of Cu2–Cu2 at 3.15 Å, half of Cu1–Cu2 at 3.24 Å, half at 6.40 Å and none of Cu1–Cu1 at 6.48 Å, +12.1. With the full k-points, and relaxed only where that promised a gain, the best other state lies 0.1 meV per Cu lower. That is within these runs' error, and here parallel spins are shown. The gap depends on the order: in r²SCAN+D4 and on the same k-points, the other state, with opposed spins and no net moment, has a gap that is 0.06 eV wider. The list leaves out further states, from +3.1 up.", "Band gap (r²SCAN+D4): 1.06 eV, from the top of the valence bands at Γ in the majority spin to the bottom of the conduction bands at the zone-boundary point k = (0, 0, 0.5) in the other. The least direct gap within one spin is 1.24 eV, at Γ. Spin–orbit coupling, which is left out, may narrow or close this gap. In our tests on 266 insulators with bismuth, pooled over methods from PBE and r²SCAN to hybrids and G₀W₀, it took 0.45 eV off the gap in the median, and up to 1.7. Here k is in the reciprocal axes of the conventional cell."]}, "run_times": {"this_calculation": ["The learned potential PET-MAD, first guess at the structure, which DFT may not use (30 atoms): 13 s on 4 vCPUs (AMD EPYC).", "r²SCAN+D4 single point, 12 runs (30 atoms): from 24 s to 64 s (both of those: 18 k-points, spin-polarised, light settings) on 4 vCPUs, summing to 7.9 min.", "r²SCAN+D4 single point, 9 runs (spin-polarised, light settings): from 7 s (30 atoms, 18 k-points) to 25 s (60 atoms, 8 k-points) on 16 vCPUs, summing to 2.3 min.", "r²SCAN+D4 relaxation, 5 runs (spin-polarised): from 22 s (30 atoms, 90 k-points, 2 steps) to 3.0 min (30 atoms, 96 k-points, 5 steps) on 16 vCPUs, summing to 5.1 min.", "r²SCAN+D4 single point with band energies, 2 runs (30 atoms, 96 k-points, spin-polarised): 32 s (bands at 57 k-points) and 36 s (bands at 8 k-points) on 16 vCPUs.", "Together these used 2.8 vCPU-hours."]}}